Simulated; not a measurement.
{"formula": "In7AlAs8", "space_group": "F-43m", "property": "point defect", "of": {"defect": "As on Al's site"}, "method": {"name": "DD-RSH-CAM supercell at one k-point, with the atoms held where r²SCAN+rVV10 left them after a search in PBEsol, and corrected for its size", "program": "VASP 6.6.1, with our DFT code for the band gap and the permittivities, and pydefect 0.10.1 for the correction", "known_error": "This sort of defect wasn't checked systematically, but donors' levels deeper than 0.1 eV were 0.4 eV from measured ones on average, and anion vacancies' 0.2 eV."}, "notes": ["Those differ slightly, which adds to the error of any difference between the runs, and can by itself fail a check.", "Only the nearest neighbours are listed, so longer bonds may be left out."], "caution": "Some of these results are doubtful; see the notes after them.", "values": {"host_band_gap_eV": 0.78, "stable_charges": [2, 1, 0], "further_charges_may_be_stable": true, "transition_levels": [{"charges": "+2/+1", "above_valence_band_eV": 0.24, "below_conduction_band_eV": 0.54}, {"charges": "+1/0", "above_valence_band_eV": 0.54, "below_conduction_band_eV": 0.25}]}, "structure": {"cell": {"a": 12.055}, "sites": [["In", "4a", 0, 0, 0], ["In", "24g", 0.0007, 0.25, 0.25], ["Al", "4b", 0.5, 0.5, 0.5], ["As", "16e", 0.3804, 0.3804, 0.3804], ["As", "16e", 0.875, 0.875, 0.875]], "relaxed_in": "r²SCAN+rVV10", "starting_structure": "an ordered model of a disordered alloy, made by putting other elements into a structure from the Materials Project or the Crystallography Open Database and relaxing it with the learned potential PET-OMat"}, "ground_state": {"method": "r²SCAN+rVV10", "program": "our DFT code", "energy_above_hull_meV_per_atom": 8, "magnetic_order": "none"}, "notes_on_the_results": {"notes": ["Charges from +2 to 0 were calculated, in a supercell of 64 atoms whose images lie 12.1 Å apart. There, at one mean-value k-point, away from Γ, VASP relaxed seven defect structures with PBEsol, and then, with r²SCAN+rVV10, the best at each charge that the defect held. A relaxation stops, often at its first step in the second functional, once it is predicted to gain under 4 meV more in the first or 8 meV in the second, and that gain is counted. One that runs out of steps may have up to 50 meV left. The size correction (after Kumagai and Oba) uses a static permittivity of 13.7, from our DFT code's perturbation theory with r²SCAN. That functional gives this crystal a direct gap of only 0.43 eV, so the permittivity is a rough one, from a coarse k-mesh that avoids the points of high symmetry.", "VASP then ran DD-RSH-CAM on three of the defect's structures and on the perfect cell, with the atoms held. Those are the states that were stable in r²SCAN or might become so, and the hybrid hasn't tested any other charge. The valence-band top is the perfect cell's highest level, moved by r²SCAN's step from its k-point to the true top, and the gap of 0.8 eV is DD-RSH-CAM's by our DFT code. DD-RSH-CAM's share of exact exchange falls from 100% at short range to 8% at long range, which is the inverse of the crystal's electronic permittivity, and is half way between at 0.4 Å.", "As the Fermi level rises through the gap, the defect's charge goes from +2 to +1, then 0. (+2/+1) lies 0.24 eV above the valence-band top and 0.54 eV below the conduction-band bottom. (+1/0) lies 0.54 eV above the valence-band top and 0.25 eV below the conduction-band bottom. No negative state was found to be stable in the gap.", "Counting from the valence-band top, the study from r²SCAN+rVV10's energies, in HSE06's gap of 0.7 eV, has (+2/+1) at 0.07 eV; (+1/0) at 0.39 eV. That puts (+2/+1) 0.62 eV and (+1/0) 0.30 eV below HSE06's conduction-band bottom.", "At a charge of +2, it has 4 As at 2.51 Å, where Al had 4 As at 2.50 Å. At a charge of +1, with one unpaired electron and 69% of the atoms' spin on five As, it has 4 As at 2.54 to 2.57 Å, where Al had 4 As at 2.50 Å. At a charge of 0, it has 4 As at 2.57 to 2.62 Å, where Al had 4 As at 2.50 Å.", "No run was made at a negative charge, since the search stops where PBEsol shows no level of the defect's own for more electrons, so such a state isn't ruled out. That near the valence-band top, and at so high a charge, (+2/+1) may not lie in the gap at all, given the error of the correction for the cell's size. Not every starting structure settled in the search for a distortion that traps an electron at a charge of +2, so a lower state at a charge of +1 may have been missed.", "The remaining notes are on the crystal's structure and ground state.", "In r²SCAN+rVV10, a gap as narrow as this crystal's is often half the real one, or less."]}, "run_times": {"this_property": ["Our DFT code, r²SCAN DFPT permittivity and Born charges with their ground state (16 atoms, 5×5×5 k-mesh, 5×5×5 k-mesh for the density and further k-points of its own for the field's response): 87 s on 16 vCPUs (AMD EPYC).", "Our DFT code, RPA@r²SCAN dielectric matrix at one q-point with its ground state (16 atoms, 1 k-point, 1,827 empty bands, 150 eV screening cutoff): 40 s on 16 vCPUs (AMD EPYC).", "Our DFT code, DD-RSH-CAM single point (16 atoms, 4×4×4 k-mesh): 1.8 min on 16 vCPUs (AMD EPYC).", "Our DFT code, r²SCAN single point, 2 runs (16 atoms): 6 s (3×3×3 k-mesh) and 12 s (5×5×5 k-mesh) on 4 vCPUs (AMD EPYC).", "Our DFT code, r²SCAN single point with band energies (16 atoms, 4×4×4 k-mesh, bands at 32 k-points): 15 s on 16 vCPUs (AMD EPYC).", "Our DFT code, r²SCAN single point with band energies, 2 runs (16 atoms, 4×4×4 k-mesh): 10 s (bands at 2 k-points) and 15 s (bands at 4 k-points) on 4 vCPUs (AMD EPYC).", "Our DFT code, HSE06 single point (16 atoms, 4×4×4 k-mesh): 91 s on 16 vCPUs (AMD EPYC).", "Our DFT code, r²SCAN DFPT permittivity and Born charges with their ground state (16 atoms, 3×3×3 k-mesh): 1.9 min on 16 vCPUs (AMD EPYC).", "Our DFT code, r²SCAN DFPT Γ-point phonons with their ground state (16 atoms, 3×3×3 k-mesh): 11 min on 16 vCPUs (AMD EPYC).", "pydefect, finite-size charge corrections, 7 runs: 2 to 3 s each on 4 vCPUs, summing to 18 s.", "Its runs, timed or not, include those on the perfect crystal, and the semilocal search for the defect's structures."]}}